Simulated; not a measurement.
{"material": "amorphous Sb₅₇Ge₁₃Se₃₀", "family": "selector and phase-change alloys", "design": {"base": "Sb", "second": "Ge", "second_percent": 13, "third": "Se", "third_percent": 30, "fourth": null, "fourth_percent": 0}, "nominal_atomic_percent": {"Ge": 13.0, "Sb": 57.0, "Se": 30.0}, "method": "One cell of this glass, which learned potentials quenched from the melt and DFT then relaxed. One cell's values scatter about the glass's. The melts were cooled under a load, which was chosen to bring six trial glasses near their measured densities. So fast a quench leaves more disorder than a real glass has, and the composition may really crystallise or unmix. VASP then calculated the cells in r²SCAN+rVV10 at one k-point, without spin. A cell counts as relaxed if no force is over 0.15 eV/Å. A learned potential proposes how the ions follow a strain or a field, and directions in which it slides are pinned. That can leave one cell's modulus a fifth too high. The moduli are Voigt's averages, an upper bound. Neighbours are counted within 0.4 Å of the sum of their covalent radii but not across four-membered rings, and their means are over the atoms. The mean bond length averages each kind of bond's median. The formation energy is from the elements' crystals and molecules, whose runs had their own cutoff and k-meshes, with no correction. The electrons' responses are plain r²SCAN's. The spectrum is of independent electrons on a finer mesh, with the empty bands raised by HSE06's shift. Tauc's line is fitted where α is 100,000 to 400,000 per cm. The index is at 1550 nm, from that spectrum alone. The index leaves out the defects' absorption, below the Tauc gap or under 0.25 eV in r²SCAN. A nearly gapless cell's index can be a fifth from the others'.", "check_against_measurements": {"summary": "Against measurements on chalcogenide films and glasses, this method's mean error, and its root-mean-square error in a change, were: density 3% low and 4% (32 cases, and 1 with no value); Young's modulus 14% low and 20% (32 cases); index 7% high and 11% (18 cases); dielectric constant κ 4% high and 24% (8 cases, and 2 with no value); Tauc gap 22% low and 29% (27 cases). Over amorphous materials of all sorts, they were 1% high and 2% for 50 bond lengths, and 1% high and 13% for 53 coordination numbers. Between like materials the Tauc gap did no better than predicting no change. There were too few cases to judge dielectric constant κ. No formation energy or thermal conductivity was compared.", "properties": {"density": {"bar": "met", "least_change_taken_as_resolved": "10%"}, "Young's modulus": {"bar": "missed, with an error in a change of 20%, against a bar of 13% and 44% for predicting no change", "least_change_taken_as_resolved": "22%"}, "refractive index": {"bar": "missed, with an error in a change of 11%, against a bar of 3.5% and 22% for predicting no change", "least_change_taken_as_resolved": "13%"}, "mean bond length": {"bar": "missed, with an error in a change of 2.7% among films, against a bar of 2% and 22% for predicting no change", "least_change_taken_as_resolved": "4%"}, "mean coordination number": {"bar": "missed, with an error in a change of 13% (15% among films), against a bar of 10% and 69% for predicting no change", "least_change_taken_as_resolved": "17%"}}, "failed": {"Tauc gap, between like materials": "an error in a change of 29%, against a bar of 9% and 24% for predicting no change"}}, "atoms_in_the_cell": {"Ge": 13, "Sb": 58, "Se": 30}, "density_g_per_cm3": 5.619, "youngs_modulus_gpa": 27.958, "mean_coordination": 2.97, "mean_bond_length_angstrom": 2.734, "formation_energy_ev_per_atom": 0.001, "bulk_modulus_gpa": 22.445, "shear_modulus_gpa": 10.817, "failures": [], "structure_from_the_learned_potential": {"cubic_cell_side_angstrom": 14.41, "positions_angstrom": {"Ge": [[0.145, 4.38, 6.408], [9.349, 12.556, 12.578], [10.3, 0.058, 9.499], [13.063, 3.395, 2.888], [13.383, 5.51, 13.557], [9.432, 11.954, 1.378], [10.015, 0.838, 3.741], [12.033, 7.196, 6.886], [12.616, 7.059, 9.264], [12.441, 2.482, 0.728], [6.433, 2.754, 2.866], [8.715, 7.105, 9.464], [7.803, 9.447, 12.794]], "Sb": [[14.352, 11.147, 1.353], [12.175, 14.302, 0.426], [2.586, 12.43, 10.02], [10.808, 11.337, 3.568], [6.003, 0.219, 2.293], [1.041, 2.395, 10.721], [2.685, 11.476, 2.327], [3.344, 12.577, 14.197], [10.084, 3.112, 14.098], [10.775, 7.674, 11.087], [7.312, 1.493, 6.709], [9.595, 8.125, 14.288], [6.527, 4.088, 7.807], [8.704, 8.208, 6.976], [9.411, 0.233, 1.163], [4.772, 7.949, 14.18], [6.654, 4.575, 0.811], [1.275, 2.189, 5.365], [13.708, 9.128, 11.873], [14.005, 0.658, 8.695], [11.34, 10.419, 0.23], [8.446, 8.423, 2.511], [0.136, 12.774, 13.315], [1.753, 13.721, 3.876], [12.982, 13.166, 2.912], [6.824, 7.42, 11.293], [13.867, 6.558, 5.034], [5.992, 14.308, 9.377], [12.468, 1.623, 4.756], [5.867, 10.305, 9.562], [11.693, 5.691, 3.084], [6.789, 5.592, 5.348], [1.126, 6.804, 12.688], [5.78, 10.654, 14.118], [4.575, 4.283, 3.984], [5.946, 7.014, 2.25], [8.22, 5.41, 12.775], [4.982, 2.059, 11.211], [3.138, 4.609, 12.207], [13.813, 10.906, 6.403], [4.055, 2.365, 6.012], [4.753, 11.439, 6.312], [9.455, 13.154, 5.276], [1.347, 3.311, 2.714], [9.117, 4.531, 8.94], [8.545, 2.934, 4.454], [4.355, 6.367, 10.131], [2.006, 8.434, 0.566], [7.12, 10.958, 2.226], [5.151, 7.541, 6.786], [1.585, 8.474, 4.716], [11.359, 4.891, 11.847], [12.007, 11.711, 12.145], [4.517, 14.215, 4.71], [4.013, 0.933, 0.352], [1.542, 5.563, 8.463], [3.145, 9.971, 8.48], [12.004, 13.346, 6.659]], "Se": [[1.287, 0.938, 1.65], [8.74, 0.13, 11.233], [9.482, 4.573, 1.712], [2.704, 0.706, 11.762], [6.242, 1.156, 13.272], [12.847, 6.853, 1.087], [10.028, 5.991, 6.328], [12.377, 3.436, 6.791], [3.067, 6.085, 6.233], [7.09, 11.464, 7.535], [0.007, 12.607, 9.415], [14.174, 8.863, 9.35], [1.396, 10.618, 12.341], [11.061, 9.386, 6.979], [13.741, 9.763, 3.987], [10.829, 12.288, 8.759], [8.854, 10.655, 11.038], [1.681, 12.035, 6.093], [13.579, 5.002, 10.03], [5.082, 9.246, 4.816], [12.17, 1.144, 10.464], [3.698, 13.981, 8.126], [14.26, 3.288, 13.821], [7.756, 3.537, 11.063], [5.518, 12.399, 11.133], [9.786, 1.472, 7.637], [2.058, 6.898, 2.69], [2.719, 3.259, 8.91], [3.974, 4.596, 0.258], [3.342, 8.603, 10.907]]}}, "structure_relaxed_by_dft": {"cubic_cell_side_angstrom": 14.528, "positions_angstrom": {"Ge": [[0.182, 4.434, 6.513], [9.348, 12.573, 12.599], [10.377, 14.514, 9.49], [13.18, 3.436, 2.955], [13.581, 5.579, 13.726], [9.452, 12.094, 1.406], [10.098, 0.861, 3.809], [12.113, 7.259, 6.948], [12.743, 7.158, 9.318], [12.547, 2.541, 0.779], [6.422, 2.83, 2.936], [8.816, 7.106, 9.592], [7.787, 9.545, 12.864]], "Sb": [[14.471, 11.286, 1.29], [12.271, 14.468, 0.392], [2.633, 12.494, 9.997], [10.867, 11.483, 3.572], [6.01, 0.359, 2.143], [1.093, 2.477, 10.83], [2.721, 11.614, 2.268], [3.345, 12.797, 14.279], [10.158, 3.235, 14.313], [10.907, 7.651, 11.216], [7.338, 1.538, 6.82], [9.565, 8.278, 14.455], [6.566, 4.131, 7.972], [8.74, 8.139, 7.055], [9.506, 0.294, 1.201], [4.811, 8.101, 14.26], [6.765, 4.719, 0.878], [1.278, 2.167, 5.487], [13.787, 9.281, 11.972], [14.119, 0.773, 8.878], [11.404, 10.504, 0.276], [8.41, 8.608, 2.571], [0.118, 13.002, 13.399], [1.865, 13.821, 3.918], [13.081, 13.279, 2.874], [6.866, 7.411, 11.396], [13.972, 6.591, 5.097], [6.109, 14.212, 9.364], [12.542, 1.708, 4.861], [5.806, 10.185, 9.717], [11.878, 5.79, 3.11], [6.814, 5.619, 5.509], [1.186, 6.883, 12.755], [5.806, 10.896, 14.24], [4.576, 4.427, 4.087], [5.972, 7.137, 2.266], [8.351, 5.448, 12.938], [5.094, 1.929, 11.091], [3.133, 4.661, 12.386], [13.823, 10.798, 6.293], [4.108, 2.373, 6.015], [4.763, 11.452, 6.369], [9.633, 13.28, 5.394], [1.353, 3.295, 2.816], [9.205, 4.5, 9.068], [8.569, 2.931, 4.535], [4.292, 6.466, 10.354], [2.031, 8.499, 0.553], [7.084, 11.127, 2.294], [5.114, 7.626, 6.821], [1.52, 8.535, 4.633], [11.605, 4.921, 12.003], [12.113, 11.796, 12.33], [4.677, 14.371, 4.649], [4.016, 1.092, 0.205], [1.594, 5.653, 8.568], [3.211, 10.048, 8.418], [12.235, 13.326, 6.688]], "Se": [[1.362, 0.924, 1.728], [8.739, 0.001, 11.159], [9.558, 4.687, 1.826], [2.788, 0.684, 11.672], [6.266, 1.163, 13.28], [13.045, 6.969, 1.097], [10.156, 5.985, 6.382], [12.505, 3.507, 6.901], [3.011, 6.186, 6.308], [7.061, 11.243, 7.613], [0.068, 12.818, 9.457], [14.267, 9.012, 9.427], [1.335, 10.786, 12.419], [11.031, 9.412, 7.028], [13.717, 9.709, 3.841], [10.945, 12.332, 8.765], [9.047, 10.593, 11.114], [1.587, 11.854, 6.041], [13.703, 5.059, 10.052], [4.945, 9.244, 4.785], [12.19, 1.055, 10.604], [3.747, 14.014, 8.105], [14.423, 3.345, 14.042], [8.052, 3.498, 11.269], [5.609, 12.37, 11.2], [9.87, 1.472, 7.673], [2.113, 6.931, 2.632], [2.712, 3.295, 8.925], [4.079, 4.909, 0.271], [3.566, 8.721, 11.41]]}}, "run_times": ["melt and quench on a learned NEP in LAMMPS, and an anneal on PET-MAD-S 1.6, 6 runs (99 to 101 atoms): 774 to 1,095 s each on 4 vCPUs (AMD EPYC, Intel Xeon).", "r²SCAN+rVV10 relaxation in VASP, 6 runs (99 to 101 atoms): 486 to 2,569 s each on 16 vCPUs (AMD EPYC, Intel Xeon).", "r²SCAN response to a field in VASP, with no result, 3 runs: 61 to 10,205 s each on 16 vCPUs (AMD EPYC, Intel Xeon).", "r²SCAN+rVV10 elastic constants in VASP, 5 runs (99 to 101 atoms): 647 to 1,215 s each on 16 vCPUs (AMD EPYC, Intel Xeon).", "HSE06 levels in VASP, 4 runs (99 to 101 atoms): 134 to 347 s each on 16 vCPUs (AMD EPYC, Intel Xeon).", "r²SCAN optical spectrum in VASP, 4 runs (99 to 101 atoms): 450 to 1,017 s each on 16 vCPUs (AMD EPYC).", "r²SCAN response to a field in VASP (101 atoms): 7,781 s on 16 vCPUs (AMD EPYC).", "r²SCAN+rVV10 elastic constants in VASP, with no result: 288 s on 16 vCPUs (AMD EPYC)."]}